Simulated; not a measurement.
{"formula": "Sr2Ca2Sb2O", "space_group": "I4/mmm", "property": "quasiparticle band gap", "method": {"name": "G₀W₀ from r²SCAN, without phonons or spin–orbit coupling, but for the values that name the coupling", "program": "dft", "known_error": "In our tests on 25 oxides such as SnO₂, CaO and LaAlO₃, G₀W₀ from r²SCAN missed 12 measured band gaps by 0.4 eV on average, either way, and lay 0.3 above 13 edges of absorption."}, "notes": ["For the gap with spin–orbit coupling, each band edge is moved as the coupling moves it in r²SCAN.", "The DFT code gives the quasiparticle levels, and our own scripts extrapolate them in plane waves and k-points and interpolate them onto a denser mesh of k-points.", "Coordinates of k are in the reciprocal axes of the conventional cell."], "values": {"band_gap_eV": 1.94, "gap_type": "indirect", "valence_top_at": "Γ", "conduction_bottom_at": "zone-boundary point k = (0, 0, 1)", "least_direct_gap_eV": 2.05, "least_direct_gap_at": "zone-boundary point k = (0, 0, 1)", "numerical_error_eV": 0.06, "quasiparticle_weight_at_valence_top": 0.77, "quasiparticle_weight_at_conduction_bottom": 0.79, "gap_between_the_same_states_in_r²SCAN_eV": 1.19, "gap_between_the_same_states_with_bare_exchange_eV": 6.1, "band_gap_with_spin_orbit_eV": 1.76, "least_direct_gap_with_spin_orbit_eV": 1.86}, "structure": {"cell": {"a": 4.767, "c": 16.871}, "sites": [["Sr", "4e", 0, 0, 0.1654], ["Ca", "4c", 0, 0.5, 0], ["Sb", "4e", 0, 0, 0.3664], ["O", "2a", 0, 0, 0]], "relaxed_in": "r²SCAN+rVV10", "starting_structure": "a calculated one, made by putting other elements into a structure from the Materials Project or the Crystallography Open Database and relaxing it with the learned potential PET-OMat"}, "ground_state": {"method": "r²SCAN+rVV10", "program": "dft", "energy_above_hull_meV_per_atom": 0, "band_gap_eV": 1.16, "band_gap_with_spin_orbit_eV": 0.98, "magnetic_order": "none"}, "notes_on_the_results": {"notes": ["G₀W₀ starts from r²SCAN without rVV10, whose gap on this structure is 1.19 eV.", "On 72 k-points, with the screening and the empty bands cut off at 100 eV, G₀W₀'s gap is an unconverged 1.80 eV. Extrapolating the mesh, from 32 and 72 points, changes that by +0.01 eV. Extrapolating the basis, by runs with harder PAW files and cutoffs of up to 260 eV on a coarser mesh, and by a remainder that is fitted to higher cutoffs in small cells, changes it by +0.13 eV. The numerical error is about ±0.06 eV, mostly from the basis."]}, "run_times": {"this_property": ["G₀W₀@r²SCAN quasiparticle energies with their ground state, 4 runs (7 atoms): from 10 s (2×2×2 k-mesh, 473 bands, 100 eV screening cutoff) to 28 s (2×2×2 k-mesh, 967 bands, 165 eV screening cutoff) on 4 vCPUs (AMD EPYC), summing to 71 s.", "G₀W₀@r²SCAN quasiparticle energies with their ground state, 2 runs (7 atoms): 16 s (72 k-points, 473 bands, 100 eV screening cutoff) and 26 s (2×2×2 k-mesh, 1,869 bands, 260 eV screening cutoff) on 16 vCPUs (AMD EPYC).", "r²SCAN+rVV10 single point with band energies (7 atoms, 75 k-points, bands at 14 k-points): 6 s on 4 vCPUs (AMD EPYC).", "r²SCAN single point, 2 runs (7 atoms): 5 s (75 k-points) and 9 s (243 k-points) on 4 vCPUs (AMD EPYC).", "r²SCAN single point with band energies, 2 runs (7 atoms, 75 k-points): 7 s (bands at 6 k-points) and 10 s (bands at 39 k-points) on 4 vCPUs (AMD EPYC).", "r²SCAN+SOC single point with band energies (7 atoms, 75 k-points, with a search for the band edges over many further k-points): 10 s on 16 vCPUs (AMD EPYC).", "Together these used 21 vCPU-minutes."]}}